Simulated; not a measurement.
{"formula": "MgAgAuAl", "space_group": "F-43m", "property": "Mössbauer parameters", "of": {"nucleus": "197Au"}, "method": {"name": "r²SCAN", "program": "dft", "known_error": "In our tests on ten salts, and no alloy, its splittings missed the measured ones by 0.4 mm/s on average, and by as much where they were small."}, "notes": ["The parameters are for atoms at rest. They are calculated with harder PAW data than usual. Velocities are for the γ ray of 77.3 keV.", "The line was fitted to shifts from −1.47 to +2.45 mm/s, so one outside that range may be further off.", "The values leave out spin–orbit coupling."], "values": {"sites": {"Au": {"isomer_shift_mm_per_s": null, "quadrupole_splitting_mm_per_s": 0}}}, "structure": {"cell": {"a": 6.435}, "sites": [["Mg", "4a", 0, 0, 0], ["Ag", "4c", 0.25, 0.25, 0.25], ["Au", "4d", 0.75, 0.75, 0.75], ["Al", "4b", 0.5, 0.5, 0.5]], "relaxed_in": "r²SCAN", "starting_structure": "a calculated one from the Alexandria database"}, "ground_state": {"method": "r²SCAN", "program": "dft", "energy_above_hull_meV_per_atom": 49, "magnetic_order": "none"}, "notes_on_the_results": {"notes": ["At Au the isomer shift comes out as +3.76 mm/s.", "By Löwdin's projections, Au's d orbitals hold 9.70 electrons. These counts move charge from anions to cations, so they compare only between sites with like neighbours, and to about 0.03 electron.", "The isomer shift is against a source in Pt, from the density at the nucleus by a straight line that is fitted to the measured shifts of 12 sites. It misses those by nearly a fifth of their range, so the shift isn't given as a value."]}, "run_times": {"this_property": ["r²SCAN single point with electric field gradients, 2 runs (4 atoms, 800 eV cutoff): 28 s (18×18×18 k-mesh) and 62 s (25×25×25 k-mesh) on 4 vCPUs (AMD EPYC).", "r²SCAN single point (4 atoms, 15×15×15 k-mesh): 13 s on 4 vCPUs (AMD EPYC).", "Together these used 6.9 vCPU-minutes."]}}